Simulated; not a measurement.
{"series": "Ions by the loss of H from SiHClBrₙ, in the gas", "what_changes": "the number of Br ligands, n", "about": "These values are gathered from the members' own records, and the series may have further members that aren't given here. A pair of members is compared in the methods that have both. The methods disagree on it if two put it in opposite orders, each by more than any stated margin, and it's otherwise too close to tell if one is within that margin. Signs are counted likewise. A percentage is null where the mean size is within the margin. Agreement between methods doesn't show that they're right.", "quantities": [{"quantity": "the threshold at 0 K of dissociative attachment, with the electron on what is lost, in eV", "methods_and_checks": ["A threshold is the least energy that an electron has to bring for the parts at rest, with no barrier or resonance calculated, and a negative one means that the step gives out energy. Single points in PySCF, in a triple-zeta basis with diffuse functions (quadruple zeta for CCSD(T)), on ωB97X-D3(BJ) structures, with a shared spin–orbit shift and, unless the value is vertical, zero-point energy. A member may never have been made. Each ion has the lowest form that any start reached. Other isomers weren't searched for, and may lie lower. Thresholds of attachment aren't checked against measurements."], "members": [{"member": "e⁻ + SiHCl → SiCl + H⁻", "ωB97M-V": 2.38, "PBE0-D3(BJ)": 2.36, "r²SCAN-D4": 2.28, "B2GP-PLYP-D3(BJ)": 2.5, "CCSD(T)": 2.38}, {"member": "e⁻ + SiHClBr → SiClBr + H⁻", "ωB97M-V": 1.1, "PBE0-D3(BJ)": 1.49, "r²SCAN-D4": 1.53, "B2GP-PLYP-D3(BJ)": 1.49, "CCSD(T)": 1.28}, {"member": "e⁻ + SiHClBr2 → SiClBr2 + H⁻", "ωB97M-V": 3.05, "PBE0-D3(BJ)": 2.99, "r²SCAN-D4": 2.89, "B2GP-PLYP-D3(BJ)": 3.17, "CCSD(T)": 3.1}], "agreement": {"margin": 0.05, "all methods": {"on_each_member's_sign": {"agree": 3, "disagree": 0}, "on_each_pair's_order": {"agree": 3, "disagree": 0}}, "PBE0-D3(BJ) against ωB97M-V": {"on_each_member's_sign": {"agree": 3, "disagree": 0}, "on_each_pair's_order": {"agree": 3, "disagree": 0}, "mean_difference": 0.103, "mean_absolute_difference_as_percent_of_the_mean_size": 7.2, "mean_absolute_difference_in_changes_between_members_as_percent_of_their_mean_size": 23.1}, "r²SCAN-D4 against ωB97M-V": {"on_each_member's_sign": {"agree": 3, "disagree": 0}, "on_each_pair's_order": {"agree": 3, "disagree": 0}, "mean_difference": 0.0567, "mean_absolute_difference_as_percent_of_the_mean_size": 10.6, "mean_absolute_difference_in_changes_between_members_as_percent_of_their_mean_size": 30.3}, "B2GP-PLYP-D3(BJ) against ωB97M-V": {"on_each_member's_sign": {"agree": 3, "disagree": 0}, "on_each_pair's_order": {"agree": 3, "disagree": 0}, "mean_difference": 0.21, "mean_absolute_difference_as_percent_of_the_mean_size": 9.6, "mean_absolute_difference_in_changes_between_members_as_percent_of_their_mean_size": 13.8}, "CCSD(T) against ωB97M-V": {"on_each_member's_sign": {"agree": 3, "disagree": 0}, "on_each_pair's_order": {"agree": 3, "disagree": 0}, "mean_difference": 0.0767, "mean_absolute_difference_as_percent_of_the_mean_size": 3.5, "mean_absolute_difference_in_changes_between_members_as_percent_of_their_mean_size": 9.2}}}, {"quantity": "the threshold at 0 K of dissociative ionisation, in eV", "methods_and_checks": ["A threshold is the least energy that an electron has to bring for the parts at rest, with no barrier or resonance calculated, and a negative one means that the step gives out energy. Single points in PySCF, in a triple-zeta basis with diffuse functions (quadruple zeta for CCSD(T)), on ωB97X-D3(BJ) structures, with a shared spin–orbit shift and, unless the value is vertical, zero-point energy. A member may never have been made. Each ion has the lowest form that any start reached. Other isomers weren't searched for, and may lie lower. The check that follows covers only the members that are marked as within it. On 16 measured thresholds of dissociative ionisation (of halomethanes, three hydrides and three carbonyls), ωB97M-V is off by a mean of 0.25 eV (2.1%), which passes the limit of 3% that was set beforehand, as do its trends."], "members": [{"member": "e⁻ + SiHCl → SiCl⁺ + H + 2 e⁻", "ωB97M-V": 10.26, "PBE0-D3(BJ)": 10.39, "r²SCAN-D4": 10.44, "B2GP-PLYP-D3(BJ)": 10.28, "CCSD(T)": 10.4}, {"member": "e⁻ + SiHClBr → SiClBr⁺ + H + 2 e⁻", "ωB97M-V": 11.31, "PBE0-D3(BJ)": 11.34, "r²SCAN-D4": 11.37, "B2GP-PLYP-D3(BJ)": 11.31, "CCSD(T)": 11.43}, {"member": "e⁻ + SiHClBr2 → SiClBr2⁺ + H + 2 e⁻", "ωB97M-V": 11.41, "PBE0-D3(BJ)": 11.33, "r²SCAN-D4": 11.35, "B2GP-PLYP-D3(BJ)": 11.33, "CCSD(T)": 11.47}], "agreement": {"margin": 0.05, "all methods": {"on_each_member's_sign": {"agree": 3, "disagree": 0}, "on_each_pair's_order": {"agree": 2, "disagree": 0, "too_close_to_tell": 1}}, "PBE0-D3(BJ) against ωB97M-V": {"on_each_member's_sign": {"agree": 3, "disagree": 0}, "on_each_pair's_order": {"agree": 2, "disagree": 0, "too_close_to_tell": 1}, "mean_difference": 0.0267, "mean_absolute_difference_as_percent_of_the_mean_size": 0.7, "mean_absolute_difference_in_changes_between_members_as_percent_of_their_mean_size": 18.3}, "r²SCAN-D4 against ωB97M-V": {"on_each_member's_sign": {"agree": 3, "disagree": 0}, "on_each_pair's_order": {"agree": 2, "disagree": 0, "too_close_to_tell": 1}, "mean_difference": 0.06, "mean_absolute_difference_as_percent_of_the_mean_size": 0.9, "mean_absolute_difference_in_changes_between_members_as_percent_of_their_mean_size": 20.9}, "B2GP-PLYP-D3(BJ) against ωB97M-V": {"on_each_member's_sign": {"agree": 3, "disagree": 0}, "on_each_pair's_order": {"agree": 2, "disagree": 0, "too_close_to_tell": 1}, "mean_difference": -0.02, "mean_absolute_difference_as_percent_of_the_mean_size": 0.3, "mean_absolute_difference_in_changes_between_members_as_percent_of_their_mean_size": 8.7}, "CCSD(T) against ωB97M-V": {"on_each_member's_sign": {"agree": 3, "disagree": 0}, "on_each_pair's_order": {"agree": 2, "disagree": 0, "too_close_to_tell": 1}, "mean_difference": 0.107, "mean_absolute_difference_as_percent_of_the_mean_size": 1.0, "mean_absolute_difference_in_changes_between_members_as_percent_of_their_mean_size": 7.0}}}, {"quantity": "the threshold at 0 K of dissociative attachment, with the electron on what remains, in eV", "methods_and_checks": ["A threshold is the least energy that an electron has to bring for the parts at rest, with no barrier or resonance calculated, and a negative one means that the step gives out energy. Single points in PySCF, in a triple-zeta basis with diffuse functions (quadruple zeta for CCSD(T)), on ωB97X-D3(BJ) structures, with a shared spin–orbit shift and, unless the value is vertical, zero-point energy. A member may never have been made. Each ion has the lowest form that any start reached. Other isomers weren't searched for, and may lie lower. Thresholds of attachment aren't checked against measurements."], "members": [{"member": "e⁻ + SiHCl → SiCl⁻ + H", "ωB97M-V": 2.03, "PBE0-D3(BJ)": 1.64, "r²SCAN-D4": 1.59, "B2GP-PLYP-D3(BJ)": 1.84, "CCSD(T)": 1.88}, {"member": "e⁻ + SiHClBr → SiClBr⁻ + H", "ωB97M-V": 0.65, "PBE0-D3(BJ)": 0.64, "r²SCAN-D4": 0.74, "B2GP-PLYP-D3(BJ)": 0.69, "CCSD(T)": 0.68}, {"member": "e⁻ + SiHClBr2 → SiClBr2⁻ + H", "ωB97M-V": 0.66, "PBE0-D3(BJ)": 0.64, "r²SCAN-D4": 0.73, "B2GP-PLYP-D3(BJ)": 0.7, "CCSD(T)": 0.75}], "agreement": {"margin": 0.05, "all methods": {"on_each_member's_sign": {"agree": 3, "disagree": 0}, "on_each_pair's_order": {"agree": 2, "disagree": 0, "too_close_to_tell": 1}}, "PBE0-D3(BJ) against ωB97M-V": {"on_each_member's_sign": {"agree": 3, "disagree": 0}, "on_each_pair's_order": {"agree": 2, "disagree": 0, "too_close_to_tell": 1}, "mean_difference": -0.14, "mean_absolute_difference_as_percent_of_the_mean_size": 12.6, "mean_absolute_difference_in_changes_between_members_as_percent_of_their_mean_size": 27.5}, "r²SCAN-D4 against ωB97M-V": {"on_each_member's_sign": {"agree": 3, "disagree": 0}, "on_each_pair's_order": {"agree": 2, "disagree": 0, "too_close_to_tell": 1}, "mean_difference": -0.0933, "mean_absolute_difference_as_percent_of_the_mean_size": 18.0, "mean_absolute_difference_in_changes_between_members_as_percent_of_their_mean_size": 38.4}, "B2GP-PLYP-D3(BJ) against ωB97M-V": {"on_each_member's_sign": {"agree": 3, "disagree": 0}, "on_each_pair's_order": {"agree": 2, "disagree": 0, "too_close_to_tell": 1}, "mean_difference": -0.0367, "mean_absolute_difference_as_percent_of_the_mean_size": 8.1, "mean_absolute_difference_in_changes_between_members_as_percent_of_their_mean_size": 16.7}, "CCSD(T) against ωB97M-V": {"on_each_member's_sign": {"agree": 3, "disagree": 0}, "on_each_pair's_order": {"agree": 2, "disagree": 0, "too_close_to_tell": 1}, "mean_difference": -0.01, "mean_absolute_difference_as_percent_of_the_mean_size": 8.1, "mean_absolute_difference_in_changes_between_members_as_percent_of_their_mean_size": 17.4}}}]}